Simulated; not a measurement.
{"formula": "HgCdPo2", "space_group": "R3m", "property": "electric field gradients and quadrupole couplings", "method": {"name": "r²SCAN+rVV10", "program": "dft", "known_error": "These runs use's own PAW data, which differ from the ground state's."}, "notes": ["The gradients are for atoms at rest. Vzz is the tensor's principal value of largest size. A coupling is the size of eQVzz/h, for the isotope's tabulated quadrupole moment Q (Stone, IAEA, INDC(NDS)-0833, 2021). A site's number counts its element's sites in the structure's order.", "Spin–orbit coupling is left out, which can move the gradients at and beside Hg and Po. In our tests it moved some heavy elements' by next to nothing, and Bi's in Bi₂Se₃ by over half.", "The remaining notes are on the crystal's structure and ground state.", "Nearly all the compounds of Po from which the hull is built are copies of like elements' compounds, so a missing competing phase is likelier than usual."], "caution": "The crystal's structure or ground state is in some doubt; see the notes after the results.", "structure": {"cell": {"a": 4.753, "c": 23.228}, "sites": [["Hg", "3a", 0, 0, 0], ["Cd", "3a", 0, 0, 0.4999], ["Po", "3a", 0, 0, 0.1256], ["Po", "3a", 0, 0, 0.6251]], "relaxed_in": "r²SCAN+rVV10", "starting_structure": "a guess, made by putting other elements into another crystal's structure, with its cell estimated from like compounds, by learned potentials and a fit to DFT's volumes"}, "values": {"sites": {"Hg": {"Vzz_1e21_V_per_m2": -0.2, "asymmetry": 0.0, "Vzz_axis": "along c (towards a neighbouring Po)", "isotope": "201Hg", "quadrupole_coupling_size_MHz": 1.89, "highest_NQR_line_MHz": 0.944}, "Cd": {"Vzz_1e21_V_per_m2": 0.33, "asymmetry": 0.0}, "Po1": {"Vzz_1e21_V_per_m2": 15.5, "asymmetry": 0.0}, "Po2": {"Vzz_1e21_V_per_m2": -18.7, "asymmetry": 0.0}}}, "ground_state": {"method": "r²SCAN+rVV10", "program": "dft", "energy_above_hull_meV_per_atom": 16, "magnetic_order": "none"}, "notes_on_the_results": {"notes": ["At Cd, Po1 and Po2, a coarser mesh of k-points may change the gradient by up to a quarter, or by 0.04 × 10²¹ V/m² where it is small.", "We haven't compared a gradient at Hg, Po1 and Po2 with measurement, so the known error doesn't cover it.", "The remaining notes are on the crystal's structure and ground state.", "The ground state's bands, in r²SCAN+rVV10, touch or overlap only slightly, and that functional can close a real gap."]}, "run_times": {"this_property": ["r²SCAN+rVV10 single point with electric field gradients (4 atoms, 6,912 k-points): 99 s on 4 vCPUs (Intel Xeon).", "r²SCAN+rVV10 single point with electric field gradients on a coarser k-mesh as a check (4 atoms, 2,916 k-points): 1.9 min on 4 vCPUs (Intel Xeon).", "Together these used 14 vCPU-minutes."]}}